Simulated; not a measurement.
{"formula": "Cs6Au3ICl2", "space_group": "C2/m", "property": "Mössbauer parameters", "of": {"nucleus": "197Au"}, "method": {"name": "r²SCAN+rVV10", "program": "dft", "known_error": "Those of linear gold(I) were 11 to 38% too small, and those of square-planar gold(III) up to 1.9 mm/s off, most of all where the measured one is near zero."}, "notes": ["Spin–orbit coupling is left out, which can move the gradients at and beside Au and I. In our tests it moved some heavy elements' by next to nothing, and Bi's in Bi₂Se₃ by over half.", "The line was fitted to shifts from −1.47 to +2.45 mm/s, so one outside that range may be further off.", "The remaining notes are on the crystal's structure and ground state.", "In our tests on compounds of Rh, Ir, Pd, Pt or Au with oxygen or a halogen, the gap in r²SCAN+rVV10 was typically 30 to 50% narrower than HSE06's, which may itself be too wide."], "values": {"sites": {"Au1": {"isomer_shift_mm_per_s": null, "quadrupole_splitting_mm_per_s": -0.17, "Vzz_1e21_V_per_m2": -1.54, "asymmetry": 0.45, "Vzz_axis": "at 58° to its shortest bond (to Cs)"}, "Au2": {"isomer_shift_mm_per_s": null, "quadrupole_splitting_mm_per_s": 0.08, "Vzz_1e21_V_per_m2": 0.71, "asymmetry": 0.76, "Vzz_axis": "at 71° to its shortest bond (to Cs)"}}}, "structure": {"cell": {"a": 22.117, "b": 5.05, "c": 10.178, "beta": 103.91}, "sites": [["Cs", "4i", 0.1687, 0, 0.0763], ["Cs", "4i", 0.1738, 0, 0.5964], ["Cs", "4i", 0.4928, 0, 0.231], ["Au", "2a", 0, 0, 0], ["Au", "4i", 0.3389, 0, 0.6706], ["I", "2c", 0, 0, 0.5], ["Cl", "4i", 0.3301, 0, 0.163]], "relaxed_in": "r²SCAN+rVV10", "starting_structure": "a calculated one from the Alexandria database"}, "ground_state": {"method": "r²SCAN+rVV10", "program": "dft", "energy_above_hull_meV_per_atom": 87, "magnetic_order": "none"}, "notes_on_the_results": {"notes": ["The parameters are for atoms at rest. Velocities are for the γ ray of 77.3 keV. The splitting has the sign of eQVzz, for the ground level's tabulated quadrupole moment Q of +547 mb (Stone, IAEA, INDC(NDS)-0833, 2021). A site's number counts its element's sites in the structure's order.", "At Au1 the isomer shift comes out as +9.11 mm/s.", "At Au2 the isomer shift comes out as +8.56 mm/s.", "By Löwdin's projections in the DFT code, Au1's d orbitals hold 9.82 electrons, and dxy + dx²−y² − (dxz + dyz)/2 − dz² is −0.01, with z along the axis of Vzz; Au2's d orbitals hold 9.84 electrons, and dxy + dx²−y² − (dxz + dyz)/2 − dz² is 0.00, with z along the axis of Vzz. These counts move charge from anions to cations, so they compare only between sites with like neighbours, and to about 0.03 electron. A positive imbalance makes Vzz more positive, but uneven p orbitals, which aren't counted, often outweigh it.", "The isomer shift is against a source in Pt, from the density at the nucleus by a straight line that is fitted to the measured shifts of 12 sites. It misses those by nearly a fifth of their range, so the shift isn't given as a value."]}, "run_times": {"this_property": ["r²SCAN+rVV10 single point with electric field gradients (12 atoms, 80 k-points): 52 s on 4 vCPUs (Intel Xeon).", "r²SCAN+rVV10 single point (12 atoms, 80 k-points): 10 s on 16 vCPUs (AMD EPYC).", "Together these used 6.1 vCPU-minutes."]}}